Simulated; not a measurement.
{"formula": "Tl2InPaS4", "space_group": "P2/m", "property": "refractive index and optical absorption", "method": {"name": "r²SCAN+rVV10 by independent particles, moved to HSE06's gap, without excitons, local fields, phonons or spin–orbit coupling", "program": "dft", "known_error": "In our tests on 54 crystals with direct gaps over 1.2 eV, it missed the refractive index measured below the gap by 3% on average, while Abbe numbers were about a quarter too high, and absorption near the edge was often only half the measured."}, "notes": ["The onsets share the error of HSE06's gap. In our three tests on gaps that end in an empty f level, HSE06 without spin–orbit coupling lay 0 to 1.1 eV above the measured optical gap.", "Coordinates of k are in the reciprocal axes of the conventional cell.", "The remaining notes are on the crystal's structure and ground state.", "Few compounds of Pa have been made, so a missing competing phase is likelier than usual."], "caution": "Some of these results are doubtful; see the notes after them.", "values": {"refractive_index_at_long_wavelengths": 2.99, "electronic_permittivity": 8.94, "refractive_index_at_589_nm": 3.32, "refractive_index_at_589_nm_by_polarisation": {"nearly perpendicular to the ab plane": 3.06, "along b": 3.19, "at 5° from a": 3.68}, "birefringence_at_long_wavelengths": 0.313, "birefringence_at_589_nm": 0.615, "abbe_number": null, "onset_of_direct_absorption_at_1_per_μm_eV": 1.21, "onset_above_band_gap_eV": 0.68, "onset_of_direct_absorption_at_10_per_μm_eV": 2.09, "direct_absorption_at_589_nm_per_μm": 10, "efficiency_of_an_ideal_solar_cell_0.5_μm_thick_by_direct_absorption_percent": 10.3}, "structure": {"cell": {"a": 7.512, "b": 4.089, "c": 7.522, "beta": 107.66}, "sites": [["Tl", "1a", 0, 0, 0], ["Tl", "1e", 0.5, 0.5, 0], ["In", "1f", 0, 0.5, 0.5], ["Pa", "1g", 0.5, 0, 0.5], ["S", "2m", 0.28, 0, 0.7016], ["S", "2n", 0.2915, 0.5, 0.3]], "relaxed_in": "r²SCAN+rVV10", "starting_structure": "a calculated one from the Alexandria database"}, "ground_state": {"method": "r²SCAN+rVV10", "program": "dft", "energy_above_hull_meV_per_atom": 81, "magnetic_order": "none", "kind_of_order_is_decided_in_this_method": false}, "notes_on_the_results": {"notes": ["Every transition is moved up by 0.54 eV, which makes the least direct gap 0.95 eV, as in HSE06. The band gap in HSE06 is 0.53 eV, and without phonons nothing is absorbed between the two.", "The transition across r²SCAN+rVV10's least direct gap, at the zone-boundary point k = (0, 0.5, 0), is forbidden or nearly so: its Kane energy 2|p|²/m is under 0.01 eV. The first transition at that point whose mean Kane energy is 1 eV or more lies 2.41 eV higher.", "Some polarisation reaches 1 per μm at 1.02 eV, and at 1.41 eV all of them do, a spread of 0.39 eV. The first polarisation lies along b and the last nearly perpendicular to the ab plane, 90° apart.", "Up to 8 eV, the mean ε₂, smoothed by 0.1 eV, has peaks of 4.1 at 2.3 eV and 13 at 5.2 eV.", "Light of 589 nm lies above the direct gap, so the index there is the real part of a complex one, which we haven't tested and which can change fast with the wavelength. The mean index doesn't rise from 656 nm to 486, where it is 3.18 and 3.00, so it has no Abbe number.", "Sunlight (AM1.5G) offers 65.7 mA/cm² above the band gap of 0.53 eV, of which a film 500 nm thick on a mirror, with no reflection at its front, absorbs 43.0 by direct transitions. With only the radiative loss of a perfect absorber with that gap, a film's efficiency would be 10.3%. With so indirect a gap a real film also absorbs with a phonon's help, as silicon does, and could be far more efficient. That is as uncertain as the absorption near the edge.", "The shift exceeds the gap that it corrects, so the strength of the absorption near the edge is uncertain. If p, d or f levels of Tl and Pa form a band edge, spin–orbit coupling mixes them, which can brighten a weak or forbidden transition, though not one that parity forbids, and can shrink the spread between polarisations. r²SCAN+rVV10 misplaces the f levels of Pa, so the transitions from or to them are unreliable.", "Spin–orbit coupling, which is left out, narrows the least direct gap by 0.26 eV, and may move the onsets by as much. A solar cell's efficiency could be far from this one.", "Spin–orbit coupling may invert these bands, which would make this spectrum's edge false.", "The remaining notes are on the crystal's structure and ground state.", "A rougher run with a net moment of 1 μB held in the primitive cell lay 12.9 meV per atom lower, so a state with moments probably lies lower.", "In r²SCAN+rVV10, a gap as narrow as this crystal's is often half the real one, or less.", "Spin–orbit coupling takes the ground state's density of states at the Fermi level from 0.00 to 0.23 per eV per atom."]}, "run_times": {"this_property": ["HSE06 single point with band energies, 2 runs (8 atoms, 80 k-points): 2.5 min (bands at 6 k-points) and 2.6 min (bands at 5 k-points) on 16 vCPUs (Intel Xeon).", "HSE06 single point (8 atoms, 80 k-points): 37 s on 16 vCPUs (AMD EPYC).", "r²SCAN+rVV10 single point with independent-particle optics (8 atoms, 144 k-points, 72-point k-mesh for the optics, 90 bands, k·p interpolation between the k-points): 61 s on 4 vCPUs (Intel Xeon).", "r²SCAN+rVV10 single point with independent-particle optics (8 atoms, 144 k-points, 1 k-point for the optics, 23 empty bands): 39 s on 4 vCPUs (Intel Xeon).", "Together these used 99 vCPU-minutes."]}}